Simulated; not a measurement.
{"formula": "InAlP2", "space_group": "P-4m2", "property": "a dopant's or impurity's charge states, levels and formation energy", "of": {"defect": "interstitial Na"}, "series": ["Guests between the atoms in InAlP2 (P-4m2)", "Na between the atoms in different crystals"], "results": {"r²SCAN": {"method": {"name": "r²SCAN supercell at one k-point, searched from several starting structures in PBEsol, corrected for its size, and set against HSE06's band edges, with the energies of the states that are stable or nearly so from a larger supercell of 96 atoms", "program": "VASP 6.6.1 for the supercells and the alignment of the band edges, and our DFT code for the host's permittivities, gap in HSE06 and competing phases, with our own scripts for the search, the relaxations and the size correction", "known_error": "As it's run here, against 10 measured levels of interstitials (all in Si or Ge), this method was 0.08 eV off on average, or 7% of the gap (18% at worst), where guessing mid-gap is 27% off. Any that it didn't find in the gap (2) count as at its edge. That passed our mark. The tests of the method as it's run here weren't blind: the calculation, and our rules for which values count, were refined after results on those cases had been seen, though nothing was fitted to them. Formation energies were checked only for 8 interstitial 3d metals in Si, and were 0.43 eV (16%) from measured ones on average, and mostly too low.", "formation_energies": "They are VASP's, all raised by 0.04 eV, which is our DFT code's difference from it on single points at a charge of +1, each with its own elements. That is because VASP's PAW files here are lighter."}, "values": {"host_band_gap_in_HSE06_eV": 2.27, "stable_charges": [1, 0], "transition_levels": [{"charges": "+1/0", "rests_on": "a hydrogen-like model with r²SCAN's band mass", "above_valence_band_eV": 2.22, "below_conduction_band_eV": 0.05, "kind": "shallow donor"}], "formation_energy_with_fermi_level_at_valence_band_top_eV": {"+1": 0.06, "0": 2.28}, "formation_energy_with_fermi_level_in_mid_gap_eV": 1.19, "growth_for_these_energies": {"favours_the_defect": "most", "chemical_potentials_from_elements_at_0_K_eV": {"Na": -0.6}, "in_equilibrium_with": ["the phases into which the crystal would decompose, in its place", "solid Na₃In₇ (structure by analogy)", "solid InP from the Materials Project", "solid Na₃InP₂ from the Materials Project"]}}, "bader_charges": {"method": "Bader's partition of r²SCAN's density in our DFT code, on VASP's structures and spins, in units of e. They are usually much smaller than formal charges.", "by_the_cell's_charge": {"+1": {"guest": 0.79, "nearest_neighbours": [{"element": "In", "count": 4, "mean_charge": 0.93, "in_the_perfect_crystal": 0.97}, {"element": "Al", "count": 2, "mean_charge": 2.18, "in_the_perfect_crystal": 2.2}, {"element": "P", "count": 4, "mean_charge": -1.62, "in_the_perfect_crystal": -1.59}]}}}, "second_code": {"method": "Our DFT code repeated the stable states in r²SCAN as single points on VASP's structures and spins, with its own PAW files and its own energies of the elements. It then searched each for a lower electronic state, with the spin free and the atoms held. The structures, the band edges, any change in a larger supercell and any hydrogen-like estimate are taken from the first calculation, so those aren't checked.", "formation_energy_from_the_elements_in_mid_gap": {"VASP_eV": 0.56, "dft_eV": 0.6, "difference_as_percent": 7.2}, "search_by_charge": {"+1": "It found no state more than 0.05 eV lower."}}}, "HSE06": {"method": {"name": "HSE06 supercell at one k-point, with the atoms relaxed from where r²SCAN left them after a search in PBEsol, and corrected for its size, with r²SCAN's changes of energy in a larger supercell of 96 atoms", "program": "Our DFT code, after the semilocal runs in VASP 6.6.1, with our own scripts for the search, the relaxations and the size correction", "known_error": "As it's run here, against 9 measured levels of interstitials (all in Si or Ge), this method was 0.13 eV off on average, or 12% of the gap (28% at worst), where guessing mid-gap is 26% off. Any that it didn't find in the gap (2) count as at its edge. That missed our pass mark, since it lacked over a fifth of the levels. It gave no value for 1 more. The tests of the method as it's run here weren't blind: the calculation, and our rules for which values count, were refined after results on those cases had been seen, though nothing was fitted to them."}, "values": {"host_band_gap_eV": 2.27, "stable_charges": [1, 0], "transition_levels": [{"charges": "+1/0", "rests_on": "a hydrogen-like model with r²SCAN's band mass", "above_valence_band_eV": 2.22, "below_conduction_band_eV": 0.05, "kind": "shallow donor"}]}}, "DD-RSH-CAM": {"method": {"name": "DD-RSH-CAM supercell at one k-point, with the atoms relaxed from where r²SCAN left them after a search in PBEsol, and corrected for its size, with r²SCAN's changes of energy in a larger supercell of 96 atoms", "program": "Our DFT code, after the semilocal runs in VASP 6.6.1, with our own scripts for the search, the relaxations and the size correction", "known_error": "As it's run here, against 9 measured levels of interstitials (all in Si or Ge), this method was 0.23 eV off on average, or 20% of the gap (54% at worst), and mostly too high, where guessing mid-gap is 26% off. Any that it didn't find in the gap (2) count as at its edge. That missed our pass mark, since it lacked over a fifth of the levels. It gave no value for 1 more. The tests of the method as it's run here weren't blind: the calculation, and our rules for which values count, were refined after results on those cases had been seen, though nothing was fitted to them."}, "values": {"host_band_gap_eV": 2.38, "stable_charges": [1, 0], "transition_levels": [{"charges": "+1/0", "rests_on": "a hydrogen-like model with r²SCAN's band mass", "above_valence_band_eV": 2.33, "below_conduction_band_eV": 0.05, "kind": "shallow donor"}]}}}, "agreement": "The functionals r²SCAN, HSE06 and DD-RSH-CAM agree that this defect can turn positive (a donor level), and that it is stable at a charge of +1 and 0. A level counts here however deep it is, and needn't dope the crystal. The one level that can be compared is (+1/0): r²SCAN, HSE06 and DD-RSH-CAM make it shallow by the same hydrogen-like model, and differ by under 1% of the gap. These results aren't independent: the hybrids start from r²SCAN's structures and spins, or from each other's, and try no other charge, and r²SCAN takes HSE06's band edges.", "formation_energy_from_the_elements_in_mid_gap": {"about": "The guest comes from its element at 0 K, and any atom that it replaces returns to its own, so no compound limits their chemical potentials. The Fermi level is in the middle of HSE06's gap, and each method has its own lowest charge there. The elements have r²SCAN's structures and magnetic orders in each method, but for weak moments and moves worth under 0.05 eV, and any change that r²SCAN found in a larger supercell is added in each. Unless it's noted otherwise, the r²SCAN and rev-vdW-DF2 values are VASP's, shifted by our DFT code's difference from it on single points in r²SCAN. The HSE06 value comes from the same code and supercells as its levels, with no dispersion forces. The rev-vdW-DF2 value comes from single points in VASP on r²SCAN's structures and spins, at each charge within 0.5 eV of the lowest in r²SCAN. HSE06's and rev-vdW-DF2's formation energies haven't been checked against measurements.", "r²SCAN": {"program": "VASP, shifted towards our DFT code", "charge": 1, "energy_eV": 0.6}, "HSE06": {"program": "our DFT code", "charge": 1, "energy_eV": 0.75, "by_charge_with_fermi_level_at_valence_band_top_eV": {"+1": -0.39}}, "rev-vdW-DF2": {"program": "VASP, shifted towards our DFT code", "charge": 1, "energy_eV": 0.76}, "agreement": {"on_the_sign": "they agree", "spread_eV": 0.16, "spread_as_percent_of_the_mean_size": 23}}, "explaining_quantities": {"about": "These are for the first supercell, and the charges that came out stable, except those whose energy is only an estimate. Each functional relaxes from the last one's structure, and stops once it's predicted to gain under 8 meV more (16 in r²SCAN, after its first step), so distances may be a few hundredths of an Å off its own minimum, or still the last one's. One k-point can split bonds that should be equal, by as much as 6% for a soft centre in a narrow gap, and so a splitting of that size doesn't show a real distortion. A guest's move off its site may be false too. Orbitals are Kohn–Sham ones at the supercell's one k-point, which misses the band edges, and count from that functional's own valence-band top with no correction for the cell's charge, so they aren't transition levels. The nearest atoms needn't all be bonded.", "host_band_edges_on_r²SCAN's_structure_with_the_mean_potentials_aligned": {"r²SCAN": {"valence_band_top_eV": 0.0, "conduction_band_bottom_eV": 1.92}, "HSE06": {"valence_band_top_eV": -0.27, "conduction_band_bottom_eV": 2.0}}, "host_static_permittivity_in_r²SCAN_principal_values": [10.9, 10.9, 11.0], "r²SCAN": {"moments_and_shares": "within VASP's atomic spheres", "by_charge": {"+1": {"no_atom_moved_in_this_functional": true, "nearest_atoms_Å": {"P": [2.57, 2.58, 2.58, 2.58], "Al": [2.93, 2.94], "In": [2.96, 2.96, 2.96, 2.96]}, "largest_move_of_a_host_atom_Å": 0.12, "the_cell's_moment_μB": 0, "highest_filled_orbital": {"eV": -0.44, "percent_on_the_guest": 0}, "lowest_empty_orbital": {"eV": 2.05, "percent_on_the_guest": 1}}}}, "HSE06": {"moments_and_shares": "Hirshfeld's and Voronoi's, in our DFT code", "by_charge": {"+1": {"no_atom_moved_in_this_functional": true, "nearest_atoms_Å": {"P": [2.57, 2.57, 2.58, 2.58], "Al": [2.93, 2.94], "In": [2.96, 2.96, 2.96, 2.96]}, "largest_move_of_a_host_atom_Å": 0.12, "the_cell's_moment_μB": 0, "highest_filled_orbital": {"eV": -0.48, "percent_on_the_guest": 0}, "lowest_empty_orbital": {"eV": 2.44, "percent_on_the_guest": 2}}}}, "DD-RSH-CAM": {"moments_and_shares": "Hirshfeld's and Voronoi's, in our DFT code", "by_charge": {"+1": {"no_atom_moved_in_this_functional": true, "nearest_atoms_Å": {"P": [2.57, 2.58, 2.58, 2.58], "Al": [2.93, 2.94], "In": [2.96, 2.96, 2.96, 2.96]}, "largest_move_of_a_host_atom_Å": 0.12, "the_cell's_moment_μB": 0, "highest_filled_orbital": {"eV": -0.47, "percent_on_the_guest": 0}, "lowest_empty_orbital": {"eV": 2.56, "percent_on_the_guest": 2}}}}}, "structure": {"host": {"relaxed_in": "r²SCAN", "relaxed_by": "our DFT code", "cell": {"a": 4.016, "c": 5.694}, "sites": [["In", "1a", 0, 0, 0], ["Al", "1c", 0.5, 0.5, 0.5], ["P", "2g", 0, 0.5, 0.2724]], "starting_structure": "a calculated one, made by putting other elements into a structure from the Materials Project or the Crystallography Open Database and relaxing it with the learned potential PET-OMat"}, "defect_in_r²SCAN": {"supercell_vectors_Å": [[-4.016, -8.033, -5.694], [4.016, -8.033, 5.694], [-8.033, 4.016, 5.694]], "the_16_nearest_atoms_from_the_guest_by_charge_Å": {"+1": [["P", 0.0, 2.04, -1.57], ["P", 0.01, -2.04, -1.57], ["P", -2.05, 0.0, 1.57], ["P", 2.04, 0.0, 1.58], ["Al", 0.0, 0.0, -2.93], ["Al", 0.0, 0.0, 2.94], ["In", -2.09, -2.09, 0.0], ["In", 2.09, 2.09, 0.01], ["In", 2.1, -2.09, 0.01], ["In", -2.1, 2.09, 0.0], ["P", 2.02, 0.0, -4.16], ["P", -2.03, 0.0, -4.16], ["P", 0.01, -2.02, 4.16], ["P", 0.01, 2.02, 4.17], ["P", 4.04, 2.02, -1.57], ["P", 2.0, 4.05, 1.58]]}}}, "notes": {"on all the methods": ["Charges from +1 to −1 were calculated, in a supercell of 48 atoms whose images lie 10.6 Å apart. There, at one mean-value k-point, away from Γ, VASP relaxed 37 defect structures with PBEsol, and then, with r²SCAN, the best at each charge that the defect held. A relaxation stops, often at its first step in the second functional, once it is predicted to gain under 4 meV more in the first or 8 meV in the second (16 after its first step), and that gain is counted. One that runs out of steps may have up to 50 meV left. The size correction (after Kumagai and Oba) uses a static permittivity of 10.9 to 11.0 by axis. Of the structures in PBEsol, 24 began from random places, at a charge of +1. An earlier best structure at each such charge was also relaxed further in PBEsol, towards a tolerance of 0.2 meV. Where PBEsol left other forms near the best there, the lowest few were relaxed in r²SCAN too. That stage found no clearly lower state that is counted.", "Only its likeliest places and some random ones were calculated, so a lower one may have been missed.", "A guest that takes a host atom's site, and leaves that atom between the others, can count as this defect too, but the search often misses such forms. The values aren't compared with those of the two as separate defects, which may cost less.", "Only the nearest neighbours are listed, so longer bonds may be left out.", "Every value leaves out spin–orbit coupling, which in r²SCAN narrows the host's gap by 0.05 eV (3%).", "The host was relaxed with its symmetry kept. On a coarser k-mesh that both codes took, VASP's gap with the supercell's PAW files differs from our DFT code's in HSE06 by +0.003 eV (+0.1%), and in DD-RSH-CAM by +0.011 eV (+0.5%).", "DD-RSH-CAM's share of exact exchange comes from the electronic permittivity in r²SCAN, and wasn't made self-consistent. Fitted to the screening in the random-phase approximation on r²SCAN's bands, its inverse range is 1.22 Å⁻¹.", "The search can still miss a lower structure. In 91 settled defects of a random sample, twelve further random starting structures at each charge that they held lowered the least energy at some Fermi level by over 0.1 eV in 11, in r²SCAN's first supercell. The median of those falls was 0.4 eV (17% of the gap), and the largest 1.9 eV. Counting unstable charges too, 27 of 424 states fell by over 0.1 eV. This record's search had one more round than was tested there, and how often that still misses a structure wasn't measured.", "To scale any error here, 0.1 eV is 4.4% of this crystal's gap in HSE06. The tests and other runs of ours that the methods' notes cite mostly used earlier builds of the programs."], "on r²SCAN": ["Aligned by the mean electrostatic potential, HSE06's valence-band top lies 0.27 eV below r²SCAN's, and its conduction-band bottom 0.08 eV above r²SCAN's, whose gap is 1.92 eV with the supercell's settings. Unless it is said below, a deep level stays put while those edges move, so its depth changes by that edge's shift.", "With r²SCAN, VASP also relaxed the states that are stable or nearly so in a larger supercell, of 96 atoms whose images lie 13.9 Å apart, and corrected them likewise. That changed their energies by −0.02 eV at +1. The results include those changes, while the structures are the first cell's. Any other charge takes the change of the nearest one that was repeated. Counting from the valence-band top, the first cell alone gave (+1/0) shallow, about 0.047 eV from the conduction-band bottom by a hydrogen-like model.", "The level (+1/0) is shallow: no deeper state of its electron was found by a search that began in PBEsol, and a hydrogen-like model with a calculated band mass of 0.42 free-electron masses binds it by roughly 0.047 eV.", "At a charge of +1, it has 4 P at 2.58 Å, 2 Al at 2.93 Å and 4 In at 2.96 Å.", "These energies put the crystal 14 meV per atom above its competing phases of other formulas, which is within the functional's error, so it is taken as level with them, which narrows the chemical potentials' range or fixes them. From its element at 0 K, whatever else that would form, it costs 0.60 eV less.", "The chemical potentials rest on energies at 0 K in r²SCAN, by our DFT code, of the elements, the host and any competing phases, each relaxed within its symmetry and searched for lower magnetic states in small cells. Those phases were picked from lists of known and predicted crystals by earlier calculations and learned potentials' estimates, so one may have been missed. Unmeasured cells that seem to be only the host with a little of the guest weren't counted.", "The potentials depend on a compound of which our lists have no measured structure. If it isn't really so stable, the defect would usually cost less."], "on HSE06": ["Our DFT code then relaxed the perfect cell and two of the defect's structures in HSE06, on the same lattice. The perfect cell's atoms moved by up to 0.01 Å, which gained 0.00 eV, and the defect's structures were given the same moves beforehand. The valence-band top and the gap of 2.27 eV are HSE06's by our DFT code for the crystal's own cell, whose atoms were relaxed likewise, but on a k-mesh and with its symmetry kept. That hardly changed the gap.", "At each structure's end our DFT code searched for a lower electronic state, with the net spin free. The atoms were held in that search, so it can miss a state that is lower only once they have moved. For the states that count it found none more than 0.03 eV lower.", "With r²SCAN, VASP also relaxed the states that are stable or nearly so in a larger supercell, of 96 atoms whose images lie 13.9 Å apart, and corrected them likewise. That changed their energies by −0.02 eV at +1. HSE06 wasn't run in that cell, and its energies at those charges are given the same changes. Any other charge takes the change of the nearest one that was repeated.", "As the Fermi level rises through the gap, the defect's charge goes from +1 to 0. (+1/0) is shallow: no deeper state of its electron was found, and a hydrogen-like model with a calculated band mass of 0.42 free-electron masses binds it by roughly 0.047 eV. No negative state was found to be stable in the gap.", "Counting from the valence-band top, the study from r²SCAN's energies, in the same gap, has (+1/0) shallow, about 0.047 eV from the conduction-band bottom by a hydrogen-like model.", "At a charge of +1, it has 4 P at 2.57 Å, 2 Al at 2.93 Å and 4 In at 2.96 Å.", "In HSE06 some of the charge is in a band at a charge of 0, so that state is left out.", "The defect's own relaxation in HSE06 gained 0.00 eV at +1.", "These further numbers aren't settled. A state at a charge of 0 isn't counted, since some of the charge is in a band. If it is counted, then by HSE06's own states, at +1 and 0, (+1/0) lies 0.08 eV below the conduction-band bottom. The energy of so spread an electron depends on the cell. At its one k-point, the perfect crystal's lowest empty level lies 0.28 eV above the conduction-band bottom, and the electron gains up to 0.12 eV by exchange with itself.", "A shallow level's depth isn't the hybrid's own, since the model takes the mass and permittivity that the study in r²SCAN used."], "on DD-RSH-CAM": ["Our DFT code then relaxed the perfect cell and two of the defect's structures in DD-RSH-CAM, on the same lattice. The perfect cell's atoms hardly moved. The valence-band top and the gap of 2.38 eV are DD-RSH-CAM's by our DFT code for the crystal's own cell, whose atoms were relaxed likewise, but on a k-mesh and with its symmetry kept. That hardly changed the gap. DD-RSH-CAM's share of exact exchange falls from 100% at short range to 12% at long range, which is the inverse of the crystal's electronic permittivity, and is half way between at 0.4 Å.", "At each structure's end our DFT code searched for a lower electronic state, with the net spin free. The atoms were held in that search, so it can miss a state that is lower only once they have moved. For the states that count it found none more than 0.03 eV lower.", "With r²SCAN, VASP also relaxed the states that are stable or nearly so in a larger supercell, of 96 atoms whose images lie 13.9 Å apart, and corrected them likewise. That changed their energies by −0.02 eV at +1. DD-RSH-CAM wasn't run in that cell, and its energies at those charges are given the same changes. Any other charge takes the change of the nearest one that was repeated.", "As the Fermi level rises through the gap, the defect's charge goes from +1 to 0. (+1/0) is shallow: no deeper state of its electron was found, and a hydrogen-like model with a calculated band mass of 0.42 free-electron masses binds it by roughly 0.047 eV. No negative state was found to be stable in the gap.", "Counting from the valence-band top, the study from r²SCAN's energies, in HSE06's gap of 2.3 eV, has (+1/0) shallow, about 0.047 eV from the conduction-band bottom by a hydrogen-like model.", "At a charge of +1, it has 4 P at 2.58 Å, 2 Al at 2.93 Å and 4 In at 2.96 Å.", "In DD-RSH-CAM some of the charge is in a band at a charge of 0, so that state is left out.", "The defect's own relaxation in DD-RSH-CAM gained 0.00 eV at +1.", "These further numbers aren't settled. A state at a charge of 0 isn't counted, since some of the charge is in a band. If it is counted, then by DD-RSH-CAM's own states, at +1 and 0, (+1/0) lies 0.17 eV below the conduction-band bottom. The energy of so spread an electron depends on the cell. At its one k-point, the perfect crystal's lowest empty level lies 0.29 eV above the conduction-band bottom, and the electron gains up to 0.21 eV by exchange with itself.", "A shallow level's depth isn't the hybrid's own, since the model takes the mass and permittivity that the study in r²SCAN used."]}, "run_times": ["HSE06 single point, with a search for lower states, in our DFT code (48 atoms): 75 s on 8 vCPUs (AMD EPYC).", "HSE06 relaxation, with a search for lower states, in our DFT code, 3 runs (48 to 49 atoms): 55 to 168 s each on 8 vCPUs (AMD EPYC, Intel Xeon).", "HSE06 band edges of the host in our DFT code (4 atoms): 3 s on 16 vCPUs (AMD EPYC).", "HSE06 relaxation of the host's own cell in our DFT code (4 atoms): 10 s on 8 vCPUs (Intel Xeon).", "HSE06 band edges of the host in our DFT code (4 atoms): 5 s on 8 vCPUs (AMD EPYC).", "DD-RSH-CAM single point, with a search for lower states, in our DFT code (48 atoms): 146 s on 8 vCPUs (AMD EPYC).", "DD-RSH-CAM relaxation, with a search for lower states, in our DFT code, 3 runs (48 to 49 atoms): 100 to 184 s each on 8 vCPUs (AMD EPYC, Intel Xeon).", "DD-RSH-CAM band edges of the host in our DFT code (4 atoms): 5 s on 16 vCPUs (AMD EPYC).", "DD-RSH-CAM relaxation of the host's own cell in our DFT code (4 atoms): 28 s on 8 vCPUs (Intel Xeon).", "DD-RSH-CAM band edges of the host in our DFT code (4 atoms): 12 s on 8 vCPUs (Intel Xeon).", "HSE06 single point of a reference in our DFT code (1 atoms): 14 s on 8 vCPUs (AMD EPYC).", "r²SCAN single point, with a search for lower states, in our DFT code, 2 runs (48 to 49 atoms): 29 to 52 s each on 8 vCPUs (Intel Xeon).", "r²SCAN single point of a reference in our DFT code (1 atoms): 6 s on 8 vCPUs (AMD EPYC)."]}